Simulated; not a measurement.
{"formula": "Co2Al2Si", "space_group": "P-3m1", "property": "relaxed structure and formation energy", "method": {"name": "r²SCAN", "program": "dft", "known_error": "On alloys and other crystals with few anions or none in our tests, it missed measured formation enthalpies by 0.05 eV per atom and volumes by 1.5% on average. Its competing phases and elements may have used one too. Put on one zero, their energies agreed within 0.13 meV per atom in nine of ten, but about one magnetic run in fifty ended in another state."}, "notes": ["A learned potential took the relaxation's first steps, and DFT finished it. No distortion of lower symmetry was looked for, except any that an order of spins or orbitals brings, so the crystal may be unstable against one.", "The hull is built from a list of measured and predicted phases of these elements, in the same method. Most of those were relaxed by a learned potential and then loosely by DFT, which in a few left the potential's cell as it was.", "In our tests the cohesive energies of 22 transition metals missed by 0.4 eV per atom on average, and a compound carries its elements' errors in proportion.", "The states at the Fermi level are averaged over about 0.1 eV.", "The formation energy is relative to ferromagnetic fcc Co (lower in r²SCAN than its usual form), fcc Al and diamond Si.", "Our list of phases has no other structure of this formula, so none was compared.", "r²SCAN puts the magnetic metals Cr, Fe and Co too low in energy beside many of their compounds, so one that has been made can seem unstable, most of all where that element is among its competing phases. In our tests, the formation energies of CoSb, Co₂P, Zr₂Co, HfCo₂, FeGe, FeSi and Cr₃Si lay about 0.1 to 0.2 eV per atom above measured ones, but those of Pt's alloys with Cr or Fe (CrPt₃, FePt, FePt₃ and Fe₃Pt) lay about as far below."], "values": {"formation_energy_eV_per_atom": -0.453, "energy_above_hull_meV_per_atom": 31, "cohesive_energy_eV_per_atom": 4.71, "band_gap_eV": 0.0, "states_at_fermi_level_per_eV_per_atom": 0.59, "unenhanced_sommerfeld_coefficient_mJ_per_K2_per_mol_of_atoms": 1.39, "density_g_per_cm3": 5.24, "volume_Å3_per_atom": 12.67, "magnetic_order": "none", "dimensions_of_bonding": 3, "is_polar": false, "nearest_neighbours_Å": {"Co–Si": 2.33, "Co–Al": 2.42}, "neighbours": {"Co": "3 Si at 2.33 Å, 5 Al (1 at 2.42, 3 at 2.47 and 1 at 2.48 Å) and 3 Co at 2.61 Å", "Al": "5 Co (1 at 2.42, 3 at 2.47 and 1 at 2.48 Å), 3 Al at 2.64 Å and 3 Si at 2.83 Å", "Si": "6 Co at 2.33 Å and 6 Al at 2.83 Å"}, "shortest_distances_of_other_pairs_Å": {"Si–Si": 3.86}, "lowest_mixture_of_other_formulas": [{"formula": "Co2Al3Si", "space_group": "Fd-3m", "share_of_atoms": 0.45, "formation_energy_eV_per_atom": -0.447, "structure_is_by_analogy": true}, {"formula": "Co6Al5Si", "space_group": "Cmmm", "share_of_atoms": 0.3, "formation_energy_eV_per_atom": -0.538, "structure_is_from": "Alexandria"}, {"formula": "Co2AlSi2", "space_group": "P3m1", "share_of_atoms": 0.25, "formation_energy_eV_per_atom": -0.483, "structure_is_from": "our own calculations"}], "energy_above_that_mixture_meV_per_atom": 31}, "structure": {"cell": {"a": 3.86, "c": 4.907}, "sites": [["Co", "2d", "1/3", "2/3", 0.1381], ["Al", "2d", "1/3", "2/3", 0.6444], ["Si", "1a", 0, 0, 0]], "relaxed_in": "r²SCAN", "before_relaxation": {"source": "a calculated one from the Alexandria database", "space_group": "P-3m1", "cell": {"a": 3.897, "c": 4.942}, "sites": [["Co", "2d", "1/3", "2/3", 0.1387], ["Al", "2d", "1/3", "2/3", 0.6433], ["Si", "1a", 0, 0, 0]]}}, "notes_on_the_results": {"notes": ["The relaxed crystal is itself among the listed phases, one from Alexandria.", "No lower state came from starting with parallel or opposed spins. The first, coarse run had moments, which died in the relaxation."]}, "run_times": {"relaxation_and_ground_state": ["The learned potential PET-OMat, first guess at the structure, which DFT may not use (5 atoms): 10 s on 4 vCPUs (AMD EPYC).", "r²SCAN single point, 11 runs: from 6 s (5 atoms, 486 k-points, light settings) to 10 s (5 atoms, 1,690 k-points) on 4 vCPUs (AMD EPYC), summing to 84 s.", "r²SCAN single point, 2 runs (10 atoms, spin-polarised, light settings): 7 s (432 k-points) and 7 s (350 k-points) on 16 vCPUs (AMD EPYC).", "r²SCAN relaxation, 2 runs (5 atoms, 800 k-points, spin-polarised): 6 s (5 steps) and 9 s (6 steps) on 16 vCPUs (AMD EPYC).", "r²SCAN single point with band energies (5 atoms, 800 k-points, bands at 394 k-points): 11 s on 4 vCPUs (AMD EPYC).", "Together these used 15 vCPU-minutes."]}}